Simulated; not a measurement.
{"material": "amorphous SiO₂/largely crystalline HfO₂ with an oxide layer of 50% B and 50% Mg", "family": "dipole layers between amorphous silica and largely crystalline hafnia", "design": {"dopant": "Mg", "codopant": "B", "share": 50}, "added_cations_1e14_per_cm2": {"B": 3.63, "Mg": 3.63}, "method": "Learned potentials made this structure. NEP89 quenched the two films, and PET-MAD relaxed them, and then, with every mass set to 25 u, melted the middle of the stack at 5000 K, held it at 3200 K for 4.5 ps, cooled it to 1400 K in 9 ps and then to 100 K, and relaxed it. r²SCAN at 500 eV (PAW, Γ point, dipole correction) then relaxed it for up to 12 steps, towards 0.12 eV/Å. Atoms tagged 0 stayed where the potentials put them, and those tagged 2 moved as one body. The undoped stacks' and crystalline oxides' values were calculated beforehand in the DFT code, with the same PAW files. A threshold shift is the vacuum step of a blank, which is the same stack with a layer of HfO₂, less this stack's.", "check_against_measurements": "This method missed its check: for six elements, differences between mean shifts were 0.32 V off, where 0.25 was allowed and predicting no change gives 0.44. That supports a large change's direction, and not its size. The other quantities are unchecked.", "limits": "There is no silicon channel, gate metal or fixed charge, and the layer was put at the interface by hand. The potentials have no explicit long-range electrostatics. PET-MAD's energies favour large dipoles more than r²SCAN's do, so it probably exaggerates differences between layers. The slab's free faces can set its gap. The melt's height is fixed by an assumed volume for each oxide, which the added thickness mostly repeats.", "note": "This is one small glass. Its step scatters from glass to glass by 0.6 to 1.2 V, depending on the layer, so only the mean of many is a prediction. A state's shares are as the DFT code divides it among the atoms, and another division would give other shares.", "zero_of_the_shifts": "The blank only adds HfO₂ to HfO₂, which should shift nothing, yet its vacuum step lies 0.26 ± 0.05 V from that of the stack with no layer, for an unknown cause. So the zero of these shifts is unsure by about that much, and those from the blank were mostly more negative than the measured ones. This layer's mean shift is negative from the blank and positive from the stack with no layer, so the calculation doesn't show which way it moves a threshold.", "threshold_shift_of_all_cells_V": {"mean": -0.23, "standard_error": 0.079, "cells": 127, "mean_from_the_stack_with_no_layer": 0.039}, "r2SCAN": {"vacuum_step_hafnia_less_silica_eV": -0.738, "slab_gap_eV": 4.404, "highest_filled_state_shares": {"Si": 0.0, "O": 0.96, "Hf": 0.04, "Mg": 0.0, "B": 0.0}, "lowest_empty_state_shares": {"Si": 0.0, "O": 0.39, "Hf": 0.61, "Mg": 0.0, "B": 0.0}, "threshold_shift_V": -0.658, "largest_force_left_eV_per_angstrom": 0.085, "dopants": {"B": {"effective_coordination_number": 2.97, "oxygen_bond_angstrom": 1.369, "share_of_its_oxygens_on_Si": 0.18, "share_of_its_oxygens_on_Hf": 0.73}, "Mg": {"effective_coordination_number": 4.11, "oxygen_bond_angstrom": 2.015, "share_of_its_oxygens_on_Si": 0.62, "share_of_its_oxygens_on_Hf": 0.46}}, "Si_O_Si_bridges": 44, "oxygens_on_one_Si": 8, "O_O_bonds": 0}, "structure_from_the_learned_potentials": {"cell_angstrom": [10.5, 10.5, 28.0], "elements": "Si O O Si O O O O O O O O O O Si O O O O Si O Si O Si O O O Si O O Si O Si Si O O O O O Si O O Si Si Si Si Si O O O O O O Si Si O O O Si Si Si Si O O O O O O Si Si O O O O Hf O O Hf Hf O O Hf O O O O O Hf Hf O O Hf Hf O O Hf O O O O O Hf O O O Hf Hf Hf O O Hf O O O Hf O O O O O O O O Hf O Hf Hf Hf Hf O O O O O O O O Hf Hf Hf Hf O O O O Mg O Mg B Mg O O B B O B O O O O Mg O", "tags": "100111110011010010000000101011011001100100010100000110010011110011111001221221222221111112221121211121212221121212221122112211212111221212221111111111111111111111", "positions_angstrom": [[5.464, 5.388, 9.837], [6.033, 1.217, 6.242], [3.886, 8.082, 8.558], [3.114, 4.78, 11.786], [0.989, 1.676, 11.776], [10.469, 7.319, 11.462], [10.174, 0.649, 9.635], [6.723, 4.473, 10.282], [4.447, 2.524, 7.968], [1.002, 2.716, 5.205], [2.992, 3.244, 12.189], [7.969, 3.152, 12.12], [8.086, 0.843, 7.928], [1.82, 7.664, 9.856], [3.244, 1.565, 8.498], [6.092, 9.52, 7.774], [1.582, 5.313, 11.574], [9.304, 9.105, 7.977], [6.905, 5.936, 5.97], [1.547, 9.244, 5.809], [5.449, 5.414, 8.221], [9.769, 4.477, 8.438], [0.288, 3.91, 7.337], [2.596, 6.413, 5.932], [7.531, 8.324, 11.798], [10.462, 9.365, 5.53], [7.905, 10.092, 10.108], [6.982, 0.121, 6.944], [3.845, 5.419, 13.088], [4.015, 4.962, 10.433], [2.14, 1.703, 5.82], [9.187, 5.279, 11.36], [5.881, 8.18, 11.317], [4.805, 9.402, 8.745], [7.857, 9.764, 5.876], [8.996, 3.494, 9.492], [2.144, 8.0, 12.758], [8.753, 5.523, 7.747], [1.642, 5.239, 5.334], [2.645, 1.783, 11.619], [5.622, 3.816, 6.069], [9.032, 7.354, 5.913], [8.516, 5.862, 6.184], [7.336, 3.732, 13.569], [4.952, 2.414, 6.418], [0.194, 0.427, 11.172], [9.152, 8.893, 6.341], [4.192, 6.049, 5.912], [2.104, 0.169, 5.268], [2.278, 7.878, 5.227], [9.487, 4.816, 5.322], [2.841, 1.878, 9.994], [1.263, 9.749, 11.069], [5.515, 5.344, 6.585], [2.284, 7.912, 8.309], [5.341, 9.346, 10.297], [2.138, 6.531, 7.487], [2.01, 1.713, 7.456], [8.935, 10.406, 8.914], [1.403, 8.196, 11.358], [0.204, 5.778, 10.887], [8.179, 4.044, 10.807], [3.814, 0.082, 8.336], [1.738, 9.137, 7.412], [0.253, 5.411, 9.345], [9.491, 10.367, 12.131], [5.832, 6.812, 10.508], [3.521, 0.719, 12.359], [7.97, 9.962, 11.714], [0.465, 4.179, 5.747], [3.65, 2.209, 5.47], [4.211, 4.186, 15.107], [7.176, 10.133, 22.728], [1.928, 3.122, 22.746], [7.18, 8.563, 18.635], [1.928, 10.126, 22.734], [4.371, 6.619, 22.795], [1.992, 8.315, 18.562], [5.8, 3.122, 21.254], [9.615, 3.126, 22.792], [7.175, 3.129, 22.722], [0.555, 10.127, 21.262], [9.617, 6.629, 22.786], [3.144, 9.871, 15.058], [1.289, 4.856, 16.869], [5.746, 1.393, 17.103], [3.339, 6.6, 18.173], [5.045, 6.618, 17.048], [7.146, 4.646, 18.677], [1.928, 6.629, 22.744], [4.372, 3.116, 22.79], [0.557, 3.128, 21.271], [2.11, 4.956, 18.721], [8.372, 2.875, 18.329], [9.941, 4.876, 20.977], [4.652, 10.21, 16.613], [1.964, 8.374, 20.782], [0.462, 9.637, 18.782], [6.008, 10.146, 19.202], [10.022, 4.819, 15.465], [7.212, 8.376, 20.777], [8.45, 6.272, 15.595], [9.939, 8.378, 20.971], [0.893, 6.621, 19.173], [1.967, 4.879, 20.789], [8.47, 8.377, 22.359], [3.22, 1.369, 22.367], [7.088, 1.351, 18.686], [3.371, 9.576, 17.963], [7.214, 4.884, 20.773], [4.543, 3.077, 16.723], [4.371, 10.119, 22.792], [8.604, 7.872, 17.276], [9.617, 10.127, 22.785], [8.467, 1.377, 22.356], [7.211, 1.377, 20.771], [0.009, 2.139, 16.314], [6.296, 6.616, 18.953], [9.94, 1.38, 20.972], [4.684, 1.37, 20.971], [3.35, 1.452, 15.967], [5.779, 4.694, 17.201], [4.689, 4.873, 20.98], [3.22, 8.369, 22.368], [8.636, 5.266, 17.522], [2.214, 7.886, 14.779], [8.467, 4.876, 22.359], [9.882, 9.351, 17.095], [5.802, 10.122, 21.26], [0.596, 3.542, 19.041], [3.399, 3.572, 18.137], [9.171, 7.624, 14.453], [1.964, 1.381, 20.783], [4.688, 8.37, 20.977], [1.132, 8.359, 16.541], [7.177, 6.628, 22.738], [8.337, 10.28, 18.173], [0.558, 6.627, 21.268], [5.806, 6.623, 21.265], [3.223, 4.87, 22.373], [10.001, 3.69, 17.382], [5.768, 8.536, 17.227], [1.446, 6.088, 14.818], [3.995, 7.44, 15.474], [1.216, 0.678, 14.898], [5.685, 8.061, 14.533], [6.499, 6.654, 15.559], [8.777, 6.853, 12.712], [2.529, 0.588, 15.269], [5.028, 10.385, 13.083], [5.878, 10.03, 14.932], [6.977, 0.264, 12.654], [0.796, 5.281, 15.652], [0.049, 1.065, 15.536], [7.531, 2.623, 14.694], [4.613, 4.527, 13.858], [7.978, 5.232, 13.798], [5.981, 3.046, 19.2], [9.474, 0.166, 15.52], [5.134, 8.384, 12.706], [7.559, 0.693, 14.579], [5.745, 4.032, 13.27]]}, "structure_after_r2SCAN": {"cell_angstrom": [10.5, 10.5, 28.0], "elements": "Si O O Si O O O O O O O O O O Si O O O O Si O Si O Si O O O Si O O Si O Si Si O O O O O Si O O Si Si Si Si Si O O O O O O Si Si O O O Si Si Si Si O O O O O O Si Si O O O O Hf O O Hf Hf O O Hf O O O O O Hf Hf O O Hf Hf O O Hf O O O O O Hf O O O Hf Hf Hf O O Hf O O O Hf O O O O O O O O Hf O Hf Hf Hf Hf O O O O O O O O Hf Hf Hf Hf O O O O Mg O Mg B Mg O O B B O B O O O O Mg O", "tags": "100111110011010010000000101011011001100100010100000110010011110011111001221221222221111112221121211121212221121212221122112211212111221212221111111111111111111111", "positions_angstrom": [[5.439, 5.374, 9.826], [6.033, 1.217, 6.242], [3.886, 8.082, 8.558], [3.066, 4.786, 11.718], [0.912, 1.707, 11.748], [10.382, 7.32, 11.409], [10.126, 0.676, 9.63], [6.696, 4.455, 10.261], [4.447, 2.524, 7.968], [1.002, 2.716, 5.205], [2.923, 3.259, 12.143], [7.909, 3.075, 12.05], [8.086, 0.843, 7.928], [1.766, 7.687, 9.824], [3.244, 1.565, 8.498], [6.092, 9.52, 7.774], [1.543, 5.332, 11.53], [9.304, 9.105, 7.977], [6.905, 5.936, 5.97], [1.547, 9.244, 5.809], [5.449, 5.414, 8.221], [9.769, 4.477, 8.438], [0.288, 3.91, 7.337], [2.596, 6.413, 5.932], [7.472, 8.327, 11.794], [10.462, 9.365, 5.53], [7.877, 10.063, 10.091], [6.982, 0.121, 6.944], [3.837, 5.419, 12.991], [3.971, 4.95, 10.365], [2.14, 1.703, 5.82], [9.152, 5.238, 11.35], [5.84, 8.158, 11.295], [4.805, 9.402, 8.745], [7.857, 9.764, 5.876], [8.987, 3.479, 9.467], [2.066, 7.958, 12.672], [8.753, 5.523, 7.747], [1.642, 5.239, 5.334], [2.567, 1.792, 11.609], [5.622, 3.816, 6.069], [9.032, 7.354, 5.913], [8.516, 5.862, 6.184], [7.193, 3.657, 13.458], [4.952, 2.414, 6.418], [0.114, 0.452, 11.173], [9.152, 8.893, 6.341], [4.192, 6.049, 5.912], [2.104, 0.169, 5.268], [2.278, 7.878, 5.227], [9.487, 4.816, 5.322], [2.814, 1.857, 9.99], [1.162, 9.758, 11.064], [5.515, 5.344, 6.585], [2.284, 7.912, 8.309], [5.325, 9.352, 10.294], [2.138, 6.531, 7.487], [2.01, 1.713, 7.456], [8.915, 10.397, 8.915], [1.31, 8.202, 11.302], [0.149, 5.772, 10.88], [8.149, 4.011, 10.775], [3.814, 0.082, 8.336], [1.738, 9.137, 7.412], [0.226, 5.43, 9.335], [9.4, 10.413, 12.124], [5.814, 6.796, 10.484], [3.386, 0.714, 12.392], [7.893, 9.969, 11.701], [0.465, 4.179, 5.747], [3.65, 2.209, 5.47], [3.992, 4.069, 14.95], [6.824, 9.963, 22.48], [1.577, 2.952, 22.498], [6.842, 8.386, 18.402], [1.577, 9.956, 22.486], [4.02, 6.448, 22.547], [1.661, 8.152, 18.344], [5.449, 2.952, 21.006], [9.264, 2.955, 22.544], [6.824, 2.959, 22.474], [0.204, 9.957, 21.014], [9.266, 6.459, 22.538], [2.943, 9.679, 14.982], [1.024, 4.691, 16.605], [5.474, 1.289, 16.891], [3.014, 6.453, 17.974], [4.731, 6.38, 16.865], [6.87, 4.454, 18.449], [1.576, 6.459, 22.496], [4.02, 2.946, 22.542], [0.206, 2.958, 21.023], [1.764, 4.813, 18.482], [8.089, 2.69, 18.067], [9.589, 4.706, 20.728], [4.391, 10.072, 16.544], [1.613, 8.204, 20.534], [0.098, 9.458, 18.518], [5.664, 9.995, 18.924], [9.739, 4.66, 15.222], [6.861, 8.206, 20.529], [8.192, 6.131, 15.488], [9.587, 8.208, 20.722], [0.537, 6.457, 18.932], [1.616, 4.709, 20.541], [8.119, 8.207, 22.111], [2.868, 1.199, 22.119], [6.812, 1.185, 18.453], [3.047, 9.436, 17.826], [6.862, 4.714, 20.525], [4.225, 2.914, 16.552], [4.02, 9.949, 22.544], [8.294, 7.658, 17.138], [9.266, 9.957, 22.537], [8.116, 1.207, 22.108], [6.86, 1.207, 20.522], [-0.193, 1.974, 16.027], [5.982, 6.428, 18.718], [9.588, 1.21, 20.724], [4.333, 1.2, 20.722], [3.038, 1.315, 15.799], [5.52, 4.493, 16.986], [4.338, 4.703, 20.731], [2.868, 8.198, 22.12], [8.383, 5.085, 17.328], [1.973, 7.719, 14.659], [8.116, 4.706, 22.111], [9.554, 9.136, 16.825], [5.45, 9.952, 21.012], [0.27, 3.371, 18.78], [3.119, 3.468, 17.973], [9.012, 7.548, 14.459], [1.612, 1.211, 20.534], [4.336, 8.2, 20.729], [0.845, 8.161, 16.355], [6.826, 6.458, 22.49], [7.986, 10.095, 17.859], [0.207, 6.457, 21.019], [5.455, 6.453, 21.016], [2.872, 4.7, 22.124], [9.713, 3.49, 17.105], [5.422, 8.326, 17.008], [1.17, 5.922, 14.552], [3.726, 7.212, 15.292], [0.976, 0.392, 14.714], [5.438, 7.961, 14.488], [6.25, 6.488, 15.42], [8.66, 6.829, 12.675], [2.288, 0.386, 15.118], [4.896, 10.314, 13.013], [5.66, 9.937, 14.86], [6.846, 0.247, 12.599], [0.52, 5.113, 15.391], [-0.186, 0.868, 15.301], [7.428, 2.595, 14.623], [4.49, 4.424, 13.742], [7.738, 5.2, 13.626], [5.688, 2.874, 18.965], [9.199, 0.022, 15.296], [5.028, 8.328, 12.641], [7.318, 0.65, 14.556], [5.588, 3.838, 13.164]]}, "run_times": ["melt and quench of 2 cells with the learned potential PET-MAD, 64 runs (162 atoms): 2,674 to 4,575 s each on 4 vCPUs (AMD EPYC, Intel Xeon).", "r²SCAN relaxation, 128 runs (162 atoms): 99 to 1,332 s each on 16 vCPUs (AMD EPYC, Intel Xeon).", "HSE06 single point, 4 runs (162 atoms): 365 to 832 s each on 16 vCPUs (AMD EPYC, Intel Xeon)."]}